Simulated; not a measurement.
{"series": "added S (1 for each (1×1) cell), on bare fcc (110) faces of the class: metal", "what_changes": "the material, and with it the slab's cell and thickness", "about": "These values are gathered from the members' own records, and the series may have further members that aren't given here. A pair of members is compared in the methods that have both. The methods disagree on it if two put it in opposite orders, each by more than any stated margin, and it's otherwise too close to tell if one is within that margin. Signs are counted likewise. A percentage is null where the mean size is within the margin. Agreement between methods doesn't show that they're right.", "quantities": [{"quantity": "the mean energy of 1/2 S₂(g) → S(surface), in eV", "methods_and_checks": ["r²SCAN+rVV10, on the lowest structures that a search on learned potentials and DFT's relaxations found. A mean or a change counts from the starting surface. RPBE and rev-vdW-DF2 are single points on the r²SCAN+rVV10 structures and lattice, and of those only rev-vdW-DF2 has dispersion. The cell keeps the untreated lattice, so a modified layer can be strained. Energies have no zero-point, thermal or spin–orbit terms, and none is a barrier. Against measurements, r²SCAN+rVV10 overbound atoms on metals by a mean 12% of their bonds (28% for halogens), where RPBE erred by 5%, and its shifts of levels were off by 38%. Both missed our marks."], "members": [{"member": "bare Al(110), at 8.9 per nm²", "note": "Back bonds broken in the cell: 16. Added atoms that lie beneath a neighbour: 0. Atoms other than H, N, O, S and halogens that lie over 1.2 Å from the starting places that they best match: 4 Al (up to 2.3 Å). New bonds among the surface's own atoms: 4 Al–Al.", "r²SCAN+rVV10": -2.7, "RPBE": -2.14, "rev-vdW-DF2": -2.59}, {"member": "bare Cu(110), at 11.2 per nm²", "note": "Back bonds broken in the cell: 22. Added atoms that lie beneath a neighbour: 2. Atoms other than H, N, O, S and halogens that lie over 1.2 Å from the starting places that they best match: 4 Cu (up to 3.4 Å; 2 lifted by over 1.5 Å, and at most 2.7). New bonds among the surface's own atoms: 4 Cu–Cu.", "r²SCAN+rVV10": -1.96, "RPBE": -1.24, "rev-vdW-DF2": -1.75}], "agreement": {"margin": 0.03, "all methods": {"on_each_member's_sign": {"agree": 2, "disagree": 0}, "on_each_pair's_order": {"agree": 1, "disagree": 0}}, "RPBE against r²SCAN+rVV10": {"on_each_member's_sign": {"agree": 2, "disagree": 0}, "on_each_pair's_order": {"agree": 1, "disagree": 0}, "mean_difference": 0.64, "mean_absolute_difference_as_percent_of_the_mean_size": 27.5, "mean_absolute_difference_in_changes_between_members_as_percent_of_their_mean_size": 21.6}, "rev-vdW-DF2 against r²SCAN+rVV10": {"on_each_member's_sign": {"agree": 2, "disagree": 0}, "on_each_pair's_order": {"agree": 1, "disagree": 0}, "mean_difference": 0.16, "mean_absolute_difference_as_percent_of_the_mean_size": 6.9, "mean_absolute_difference_in_changes_between_members_as_percent_of_their_mean_size": 13.5}}}, {"quantity": "the change of the work function, in eV", "methods_and_checks": ["r²SCAN+rVV10, on the lowest structures that a search on learned potentials and DFT's relaxations found. A mean or a change counts from the starting surface. RPBE and rev-vdW-DF2 are single points on the r²SCAN+rVV10 structures and lattice, and of those only rev-vdW-DF2 has dispersion. The cell keeps the untreated lattice, so a modified layer can be strained. Energies have no zero-point, thermal or spin–orbit terms, and none is a barrier. Against measurements, r²SCAN+rVV10 overbound atoms on metals by a mean 12% of their bonds (28% for halogens), where RPBE erred by 5%, and its shifts of levels were off by 38%. Both missed our marks. A rebuilt layer's shift of levels depends on the structure that its search ended in, which all the methods share. In 76 such layers a second search moved it by a mean 22% (0.24 eV) in r²SCAN+rVV10, and by up to 2 eV, with a change of sign. It moved 78 plain overlayers' shifts by a mean 4%, and seven of those by 0.05 to 0.5 eV."], "members": [{"member": "bare Al(110), at 8.9 per nm²", "r²SCAN+rVV10": 0.14, "RPBE": 0.17, "rev-vdW-DF2": 0.23}, {"member": "bare Cu(110), at 11.2 per nm²", "r²SCAN+rVV10": 0.91, "RPBE": 0.85, "rev-vdW-DF2": 0.76}], "agreement": {"margin": 0.03, "all methods": {"on_each_member's_sign": {"agree": 2, "disagree": 0}, "on_each_pair's_order": {"agree": 1, "disagree": 0}}, "RPBE against r²SCAN+rVV10": {"on_each_member's_sign": {"agree": 2, "disagree": 0}, "on_each_pair's_order": {"agree": 1, "disagree": 0}, "mean_difference": -0.015, "mean_absolute_difference_as_percent_of_the_mean_size": 8.6, "mean_absolute_difference_in_changes_between_members_as_percent_of_their_mean_size": 11.7}, "rev-vdW-DF2 against r²SCAN+rVV10": {"on_each_member's_sign": {"agree": 2, "disagree": 0}, "on_each_pair's_order": {"agree": 1, "disagree": 0}, "mean_difference": -0.03, "mean_absolute_difference_as_percent_of_the_mean_size": 22.9, "mean_absolute_difference_in_changes_between_members_as_percent_of_their_mean_size": 31.2}}}]}